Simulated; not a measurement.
{"formula": "Y12ScIn3", "space_group": "P4/mmm", "property": "a calculation that gave no result", "of": {"calculation": "magnetocrystalline anisotropy", "settings": {"functional": "r2SCAN", "self-consistent": false}}, "method": {"name": "magnetocrystalline anisotropy, for the crystal as relaxed in r²SCAN", "program": "dft"}, "caution": "The crystal's structure or ground state is in some doubt; see the notes after the results.", "structure": {"cell": {"a": 4.882, "c": 19.891}, "sites": [["Y", "1a", 0, 0, 0], ["Y", "1b", 0, 0, 0.5], ["Y", "2g", 0, 0, 0.2554], ["Y", "4i", 0, 0.5, 0.1307], ["Y", "4i", 0, 0.5, 0.3775], ["Sc", "1c", 0.5, 0.5, 0], ["In", "1d", 0.5, 0.5, 0.5], ["In", "2h", 0.5, 0.5, 0.2551]], "relaxed_in": "r²SCAN", "starting_structure": "a calculated one from the Alexandria database"}, "ground_state": {"method": "r²SCAN", "program": "dft", "energy_above_hull_meV_per_atom": 54, "magnetic_order": "ferromagnetic"}, "notes_on_the_results": {"notes": ["The anisotropy is not settled, since the spins' response to spin–orbit coupling could not be solved.", "The remaining notes are on the crystal's structure and ground state.", "DFT often gives a metal weak moments that the real one lacks, so this one's may not be real."]}, "run_times": {"this_calculation": ["r²SCAN single point with force-theorem magnetic anisotropy, stopped by an error (16 atoms, 98 k-points, spin-polarised): 68 s on 16 vCPUs (AMD EPYC)."]}}